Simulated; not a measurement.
{"formula": "K3Tl3SnBr8", "space_group": "R-3m", "property": "Bader charges", "method": {"name": "r²SCAN+rVV10, with Bader's analysis of the density", "program": "our DFT code", "known_error": "In our tests on over 100 crystals, our DFT code's and VASP's mean charges of an element differed by 0.01 e in the median, and by about 0.3 e at most, in perchlorates, where our DFT code's match a calculation with all the electrons."}, "notes": ["A Bader charge is not an oxidation state: in a salt it's usually smaller, and in an alloy it also counts how the atoms share the space.", "Our own script averages the atoms' charges, and gives any maximum of the density on a bond between two like atoms of a non-metal or metalloid to those atoms.", "The values leave out spin–orbit coupling.", "The remaining notes are on the crystal's structure and ground state.", "Without spin–orbit coupling, the gap in r²SCAN+rVV10 of a halide of Tl or Pb is typically about 10% too narrow.", "With spin–orbit coupling a gap in r²SCAN+rVV10 is usually too narrow, so it needn't be nearer the real one than the gap without."], "structure": {"cell": {"a": 9.262, "c": 22.716}, "sites": [["K", "9d", 0.5, 0, 0.5], ["Tl", "9e", 0.5, 0, 0], ["Sn", "3b", 0, 0, 0.5], ["Br", "6c", 0, 0, 0.2476], ["Br", "18h", 0.1544, 0.8456, 0.5748]], "relaxed_in": "r²SCAN+rVV10", "starting_structure": "a calculated one from the Alexandria database"}, "values": {"mean_charges_e": {"K": 0.84, "Tl": 0.68, "Sn": 1.18, "Br": -0.72}, "mean_basin_volumes_Å3": {"K": 21.9, "Tl": 33.4, "Sn": 23.9, "Br": 42.3}}, "ground_state": {"method": "r²SCAN+rVV10", "program": "our DFT code", "energy_above_hull_meV_per_atom": 36, "magnetic_order": "none"}, "notes_on_the_results": {"notes": ["The basins leave out 6% of the cell, where the density is under 0.001 electrons per bohr³."]}, "run_times": {"this_property": ["Our DFT code, r²SCAN+rVV10 single point with Bader charges (15 atoms, 4×4×4 k-mesh): 33 s on 4 vCPUs (AMD EPYC)."]}}